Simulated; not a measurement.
{"formula": "V4ZnC2S", "space_group": "P-6m2", "property": "band gap", "method": {"name": "HSE06, without phonons or spin–orbit coupling", "program": "dft", "known_error": "In our tests HSE06 closed several narrow gaps, of up to 0.3 eV, and an optical one of 0.75 eV. A zero can also be false where the real crystal has a lower symmetry."}, "notes": ["The calculation keeps the crystal's symmetry, so it could miss a gap that needs orbitals or charges to order, or atoms to pair."], "structure": {"cell": {"a": 3.014, "c": 11.72}, "sites": [["V", "2g", 0, 0, 0.361], ["V", "2h", "1/3", "2/3", 0.1809], ["Zn", "1a", 0, 0, 0], ["C", "2i", "2/3", "1/3", 0.2644], ["S", "1d", "1/3", "2/3", 0.5]], "relaxed_in": "r²SCAN", "starting_structure": "a calculated one from the Open Quantum Materials Database"}, "values": {"band_gap_eV": 0.0}, "ground_state": {"method": "r²SCAN", "program": "dft", "energy_above_hull_meV_per_atom": 90, "band_gap_eV": 0.0, "magnetic_order": "none"}, "run_times": {"this_property": ["HSE06 single point with band energies (8 atoms, 243 k-points, bands at 9 k-points): 33 s on 16 vCPUs (AMD EPYC).", "HSE06 single point (8 atoms, 243 k-points): 21 s on 16 vCPUs (AMD EPYC).", "Together these used 14 vCPU-minutes."]}}